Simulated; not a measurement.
{"series": "Capture at the (-1/-2) level of N_O in wurtzite ZnO, alone and with a neighbouring defect", "what_changes": "the neighbour", "about": "These values are gathered from the members' own records, and the series may have further members that aren't given here. A pair of members is compared in the methods that have both. The methods disagree on it if two put it in opposite orders, each by more than any stated margin, and it's otherwise too close to tell if one is within that margin. Signs are counted likewise. A percentage is null where the mean size is within the margin. Agreement between methods doesn't show that they're right.", "quantities": [{"quantity": "the level above the valence band, in eV", "methods_and_checks": ["DFT, in supercells of 120 to 224 sites, with the screened hybrid HSE06, r²SCAN with 1/ε∞ of exact exchange (DD-r²SCAN), the middle-range hybrid HISS and plain r²SCAN. Each has its own band edges and its own curves, along the line between the two charges' minima. A small v is a vacancy. HSE06's levels passed their lab check, missing 55 measured ones, mostly in Si, Ge and GaN, by 0.13 eV on average (10% of the gap), while HISS's and r²SCAN's failed it. HSE06's differences within a host missed by 0.14 eV, nearly their own mean size, its only three in oxides were about 0.4 eV too shallow, and no gate oxide or silicon nitride was checked."], "members": [{"member": "N_O–v_Zn", "note": "-1 is never the stable charge. Its own record has further notes.", "HSE06": 1.44, "DD-r²SCAN": 1.91, "r²SCAN": 0.73}, {"member": "N_O–N_O", "note": "Its own record has further notes. It's outside the gap in r²SCAN.", "HSE06": 2.24, "DD-r²SCAN": 2.71, "HISS": 2.72, "r²SCAN": 1.5}]}, {"quantity": "the mean of the two charges' relaxation energies, in eV", "methods_and_checks": ["DFT, in supercells of 120 to 224 sites, with the screened hybrid HSE06, r²SCAN with 1/ε∞ of exact exchange (DD-r²SCAN), the middle-range hybrid HISS and plain r²SCAN. Each has its own band edges and its own curves, along the line between the two charges' minima. A small v is a vacancy. These missed their lab check: 20 in HSE06, mostly in GaN, were too large by 0.17 eV on average (53% of their mean), as an offset and not a factor, though changes within a host were good to 28%."], "members": [{"member": "N_O–v_Zn", "note": "-1 is never the stable charge. Its own record has further notes.", "HSE06": 0.79, "DD-r²SCAN": 0.91, "HISS": 1.07, "r²SCAN": 0.35}, {"member": "N_O–N_O", "note": "Its own record has further notes.", "HSE06": 0.59, "DD-r²SCAN": 0.61, "HISS": 0.73, "r²SCAN": 0.46}], "agreement": {"margin": 0.03, "all methods": {"on_each_member's_sign": {"agree": 2, "disagree": 0}, "on_each_pair's_order": {"agree": 0, "disagree": 1}}, "DD-r²SCAN against HSE06": {"on_each_member's_sign": {"agree": 2, "disagree": 0}, "on_each_pair's_order": {"agree": 1, "disagree": 0}, "mean_difference": 0.07, "mean_absolute_difference_as_percent_of_the_mean_size": 10.1, "mean_absolute_difference_in_changes_between_members_as_percent_of_their_mean_size": 50.0}, "HISS against HSE06": {"on_each_member's_sign": {"agree": 2, "disagree": 0}, "on_each_pair's_order": {"agree": 1, "disagree": 0}, "mean_difference": 0.21, "mean_absolute_difference_as_percent_of_the_mean_size": 30.4, "mean_absolute_difference_in_changes_between_members_as_percent_of_their_mean_size": 70.0}, "r²SCAN against HSE06": {"on_each_member's_sign": {"agree": 2, "disagree": 0}, "on_each_pair's_order": {"agree": 0, "disagree": 1}, "mean_difference": -0.285, "mean_absolute_difference_as_percent_of_the_mean_size": 41.3, "mean_absolute_difference_in_changes_between_members_as_percent_of_their_mean_size": 155.0}}}, {"quantity": "the classical barrier to capturing an electron, in eV, where the level is in the gap and the curves give one under 2.5", "methods_and_checks": ["DFT, in supercells of 120 to 224 sites, with the screened hybrid HSE06, r²SCAN with 1/ε∞ of exact exchange (DD-r²SCAN), the middle-range hybrid HISS and plain r²SCAN. Each has its own band edges and its own curves, along the line between the two charges' minima. A small v is a vacancy. These missed their lab check: half of 16 in HSE06 were 0.12 to 2.3 eV where the measured activation energy is under 0.09, so a high one doesn't show that the real capture is slow."], "members": [{"member": "N_O–v_Zn", "note": "-1 is never the stable charge. Its own record has further notes.", "HSE06": 0.01, "DD-r²SCAN": 0.03, "HISS": 0.01, "r²SCAN": 0.01}, {"member": "N_O–N_O", "note": "Its own record has further notes.", "HSE06": 0.03, "DD-r²SCAN": 0.0, "HISS": 0.0}], "agreement": {"margin": 0.03, "all methods": {"on_each_member's_sign": {"agree": 0, "disagree": 0, "too_close_to_tell": 2}, "on_each_pair's_order": {"agree": 0, "disagree": 0, "too_close_to_tell": 1}}, "DD-r²SCAN against HSE06": {"on_each_member's_sign": {"agree": 0, "disagree": 0, "too_close_to_tell": 2}, "on_each_pair's_order": {"agree": 0, "disagree": 0, "too_close_to_tell": 1}, "mean_difference": -0.005, "mean_absolute_difference_as_percent_of_the_mean_size": null, "mean_absolute_difference_in_changes_between_members_as_percent_of_their_mean_size": null}, "HISS against HSE06": {"on_each_member's_sign": {"agree": 0, "disagree": 0, "too_close_to_tell": 2}, "on_each_pair's_order": {"agree": 0, "disagree": 0, "too_close_to_tell": 1}, "mean_difference": -0.015, "mean_absolute_difference_as_percent_of_the_mean_size": null, "mean_absolute_difference_in_changes_between_members_as_percent_of_their_mean_size": null}}}, {"quantity": "the classical barrier to capturing a hole, in eV, where the level is in the gap and the curves give one under 2.5", "methods_and_checks": ["DFT, in supercells of 120 to 224 sites, with the screened hybrid HSE06, r²SCAN with 1/ε∞ of exact exchange (DD-r²SCAN), the middle-range hybrid HISS and plain r²SCAN. Each has its own band edges and its own curves, along the line between the two charges' minima. A small v is a vacancy. These missed their lab check: half of 16 in HSE06 were 0.12 to 2.3 eV where the measured activation energy is under 0.09, so a high one doesn't show that the real capture is slow."], "members": [{"member": "N_O–v_Zn", "note": "-1 is never the stable charge. Its own record has further notes. HSE06's, DD-r²SCAN's, HISS's and r²SCAN's rest on an extended curve."}, {"member": "N_O–N_O", "note": "Its own record has further notes. HSE06's and DD-r²SCAN's rest on an extended curve."}]}]}